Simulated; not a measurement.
{"formula": "Ba5Au2O8", "space_group": "I4/mmm", "property": "effective masses", "method": {"name": "r²SCAN without spin–orbit coupling or phonons, as the bare bands' conductivity masses, averaged over each edge's carriers at 300 K", "program": "The DFT code and BoltzTraP2 26.3.1", "known_error": "We have no test on the edges of a gap that may lie between d levels, whose masses depend strongly on the functional."}, "notes": ["A carrier's mass is the harmonic mean over directions.", "The distance to the next band is the least at one k-point, among the states within 0.1 eV of the edge.", "Coordinates of k are in the reciprocal axes of the conventional cell.", "The remaining notes are on the crystal's structure and ground state.", "In our tests on compounds of Rh, Ir, Pd, Pt or Au with oxygen or a halogen, the gap in r²SCAN was typically 30 to 50% narrower than HSE06's, which may itself be too wide."], "caution": "Some of these results are doubtful; see the notes after them.", "values": {"electron_mass_mₑ": 0.6, "electron_masses_by_direction_mₑ": {"in the ab plane": 0.47, "along c": 1.4}, "electron_density_of_states_mass_mₑ": 0.65, "effective_density_of_conduction_states_at_300_K_per_cm3": 1.3e+19, "conduction_bottom_at": "zone-boundary point k = (1, 0, 0)", "distance_to_the_next_conduction_band_eV": 0.82, "hole_mass_mₑ": 2.1, "hole_masses_by_direction_mₑ": {"in the ab plane": 2.4, "along c": 1.6}, "hole_density_of_states_mass_mₑ": 2.6, "effective_density_of_valence_states_at_300_K_per_cm3": 1e+20, "valence_top_at": "zone-boundary point k = (1, 0, 0)", "distance_to_the_next_valence_band_eV": 0.0}, "structure": {"cell": {"a": 8.662, "c": 7.01}, "sites": [["Ba", "2a", 0, 0, 0], ["Ba", "8h", 0.2775, 0.2775, 0], ["Au", "4d", 0, 0.5, 0.25], ["O", "16n", 0, 0.2647, 0.2352]], "relaxed_in": "r²SCAN", "starting_structure": "a calculated one, made by putting other elements into a structure from the Materials Project or the Crystallography Open Database and relaxing it with the learned potential PET-OMat"}, "ground_state": {"method": "r²SCAN", "program": "dft", "energy_above_hull_meV_per_atom": 0, "magnetic_order": "none"}, "notes_on_the_results": {"notes": ["The gap of these bands, 1.67 eV, is well under HSE06's with spin–orbit coupling, 2.86, so their edges may be other states than the real ones, or have other shapes."]}, "run_times": {"this_property": ["r²SCAN single point with band energies, 2 runs (15 atoms, 32 k-points): 9 s (bands at 13 k-points) and 14 s (bands at 27 k-points) on 4 vCPUs (AMD EPYC).", "r²SCAN single point with band energies, 4 runs (15 atoms, 32 k-points): from 8 s (bands at 73 k-points) to 14 s (bands at 320 k-points) on 16 vCPUs (AMD EPYC), summing to 45 s.", "BoltzTraP2, band interpolation and Boltzmann transport (15 atoms, 7 bands, 210 irreducible k-points): 9 s on 4 vCPUs (AMD EPYC).", "Together these used 14 vCPU-minutes."]}}